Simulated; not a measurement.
{"formula": "SrAl2O4", "space_group": "P6_3", "property": "surface energy and band edges", "of": {"face": "(0 0 0 1)", "terminations": ["Sr, with Sr2O3 at 0.25 Å beneath it as cut", "Al3O3, with 3 O at 0.65 Å beneath it as cut"]}, "method": {"name": "r²SCAN on a slab", "program": "dft"}, "notes": ["The cut breaks 13.1 Sr–O (2.52 to 2.95 Å) and 4.4 Al–O (1.76 Å) bonds per nm², for the two new faces together.", "The slab's two sides differ, so its energy and stress are their means, and any pair of numbers is in the order of the terminations.", "The slab is bare and stoichiometric. A learned potential (PET-OMat) chose its cut.", "The remaining notes are on the crystal's structure and ground state.", "A real form can lie above another if it is made at high pressure or temperature. DFT can also misrank two forms, as r²SCAN puts rutile above anatase, and hcp Co above bcc.", "The gap in r²SCAN is typically 20 to 30% too narrow, by our tests."], "caution": "Some of these results are doubtful; see the notes after them.", "structure": {"cell": {"a": 8.905, "c": 8.401}, "sites": [["Sr", "2a", 0, 0, 0], ["Sr", "2b", "1/3", "2/3", 0.0163], ["Sr", "2b", "1/3", "2/3", 0.478], ["Al", "6c", 0.016, 0.3391, 0.3122], ["Al", "6c", 0.0201, 0.3364, 0.7045], ["O", "6c", 0.0935, 0.5514, 0.2397], ["O", "6c", 0.0948, 0.3677, 0.5079], ["O", "6c", 0.1113, 0.231, 0.2202], ["O", "6c", 0.2081, 0.418, 0.8214]], "relaxed_in": "r²SCAN", "starting_structure": "a calculated one from the Materials Project", "slab": {"atoms": 126, "thickness_A": 25.2, "surface_cell": {"a": 8.9, "b": 8.9, "gamma": 120.0}}}, "values": {"mean_surface_energy_J_per_m2": null, "ionisation_energy_eV": null, "electron_affinity_eV": null}, "ground_state": {"method": "r²SCAN", "program": "dft", "energy_above_hull_meV_per_atom": 7, "magnetic_order": "none"}, "notes_on_the_results": {"notes": ["As cut, the slab has an electric field inside, from a polar cut or from charge that passes between its sides, and it wasn't relaxed. Another termination of this face needn't have one. Such a field tilts a slab's levels, and makes its energy depend on its thickness. So its figures are unreliable, and none is given as a value.", "The remaining notes are on the crystal's structure and ground state.", "The crystal lies 7 meV per atom above another structure of this formula, a measured one (COD 2002284) in space group P2_1."], "on_the_method": {"known_error": "None applies, since it gives no value."}}, "run_times": {"this_property": ["The learned potential PET-OMat, first guess at the structure, which DFT may not use (42 atoms): 8 s on 4 vCPUs (Intel Xeon).", "The learned potential PET-OMat, screening and relaxations of candidate slabs, 5 runs: from 3.1 min (at most 128 atoms, 1 face) to 9.3 min (at most 200 atoms, 5 faces) on 16 vCPUs, summing to 29 min.", "r²SCAN single point, 14 runs: from 19 s (84 atoms, 4 k-points, cell with vacuum) to 7.6 min (126 atoms, 35 k-points, cell with vacuum) on 16 vCPUs (AMD EPYC), summing to 28 min.", "r²SCAN single point, 4 runs (42 atoms): from 18 s (3×3×3 k-mesh) to 57 s (30 k-points) on 4 vCPUs (AMD EPYC), summing to 2.3 min.", "r²SCAN relaxation in a fixed cell, 4 runs (4 k-points, cell with vacuum): from 40 s (84 atoms, 8 steps) to 3.6 min (210 atoms, 8 steps) on 16 vCPUs (AMD EPYC), summing to 6.7 min.", "r²SCAN single point with band energies, 2 runs (cell with vacuum): 2.4 min (126 atoms, 9 k-points, bands at 16 k-points) and 7.2 min (210 atoms, 6 k-points, bands at 17 k-points) on 16 vCPUs (AMD EPYC).", "r²SCAN single point with band energies (42 atoms, 3×3×3 k-mesh, bands at 1 k-point): 18 s on 4 vCPUs (AMD EPYC).", "HSE06 single point (42 atoms, 3×3×3 k-mesh): 42 s on 16 vCPUs (AMD EPYC).", "HSE06 single point (84 atoms, 4 k-points, cell with vacuum): 33 min on 16 vCPUs (AMD EPYC).", "Together these used 29 vCPU-hours.", "These runs were for 5 cuts of its faces together."]}}